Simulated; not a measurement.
{"material": "Pnma Sb₂Se₃(101) on Cmcm BaCu₄S₃(011)", "family": "junctions of semiconductors and insulators", "design": {"substrate": "BaCu4S3", "film": "Sb2Se3", "fit": 1}, "method": "One abrupt interface between two stoichiometric slabs in vacuum, at 0 K, with the film strained to the substrate. Indices are on the axes of each space group's standard setting. Each crystal was relaxed beforehand in r²SCAN+rVV10 in VASP. The learned potential PET-MAD ranked its faces and endings, and with D3 chose the arrangement, and but for magnetic metals and some other magnets set the film's thinning and inner displacements and each slab's far face, which DFT holds as they are. r²SCAN+rVV10 in our DFT code (PAW, 480 eV, dipole correction) relaxed up to 6 Å on each side of the interface, and the same atoms of each slab alone, for up to three pairs of endings. The values are those of the pair with the highest work of separation less the cost of its two cuts, which is the potential's less what the bare slabs gain in DFT. Band edges are those of the unstrained bulk crystals in HSE06, plus any spin–orbit shift from r²SCAN in VASP, lined up by the atoms' potentials in each slab's middle, and followed to the interface along any field there.", "check_against_measurements": {"summary": "The valence offsets were compared with published measurements on 103 pairs, whatever face was measured, and the conduction offsets on 40, many of them derived from measured gaps. They were 0.91 and 0.93 eV off (root mean square). Half of the valence offsets were within 0.38 eV, but 19 missed by over 1 eV, and the worst by 3.9 eV. Sorted afterwards, those with a face that is said to be made neutral by a partly filled plane, or with a warning of a field, did no better than predicting no change, and those with a gap of over 6 eV were about 1.2 eV off. The work and the dipole are unchecked. About a fifth of the library was added after this comparison: most of its magnets, ordered alloys and semimetals, every crystal of over 24 atoms, and those with Pr, Nd or a noble gas.", "properties": {"valence offset": {"bar": "missed, with a mean error in a change of 0.92 eV, against a bar of 0.35 and 1.76 for predicting no change", "least_change_taken_as_resolved": "0.95 eV"}, "conduction offset": {"bar": "missed, with a mean error in a change of 0.70 eV, against a bar of 0.35 and 1.42 for predicting no change", "least_change_taken_as_resolved": "0.95 eV"}}}, "known_limit": "Our DFT code often warns that a k-mesh, which is shifted off Γ, lacks the crystal's symmetry. For 107 bulk crystals with that warning, the HSE06 gaps were within 0.1 eV of VASP's. Its effect on the slabs is untested.", "warnings": ["Nothing tests how far the two crystals would react in time, or whether this interface could be grown. Other faces, endings or oxygen contents can give very different values."], "caution": "Some of these results are doubtful; see the notes after them.", "substrate": {"formula": "BaCu4S3", "space_group": "Cmcm", "lattice_lengths_A": [3.927, 14.27, 10.082], "face": "(011)", "cells_in_the_ending": 1, "outer_planes_before_relaxing": "S₂, Cu₃S at 0.7 Å, Cu at 1.1 Å, Ba₂ at 1.7 Å", "on_the_relaxed_bare_face": "each element's outermost atom lies at a depth of 0.0 Å for S, 0.1 Å for Cu and 1.4 Å for Ba", "hse06_gap_eV": 0.87, "r2scan_rvv10_gap_without_spin_orbit_coupling_eV": 0.17, "spin_orbit_coupling_included": true, "bare_ionisation_energy_eV": 5.06, "bare_electron_affinity_eV": 4.19}, "film": {"formula": "Sb2Se3", "space_group": "Pnma", "lattice_lengths_A": [11.993, 3.991, 11.636], "face": "(101)", "cells_in_the_ending": 1, "outer_planes_before_relaxing": "Se, Se at 1.4 Å, Sb at 1.8 Å, SbSe at 2.2 Å", "on_the_relaxed_bare_face": "each element's outermost atom lies at a depth of 0.0 Å for Se and 1.7 Å for Sb", "note": "The lattice lengths are the unstrained crystal's, and the bare levels the strained film's.", "hse06_gap_eV": 1.34, "r2scan_rvv10_gap_without_spin_orbit_coupling_eV": 1.12, "spin_orbit_coupling_included": true, "bare_ionisation_energy_eV": 5.86, "bare_electron_affinity_eV": 4.52}, "fit": "1 cell of Sb₂Se₃(101) on 1 of BaCu₄S₃(011), with [010] along [100], in 68.6 Å² and 156 atoms; the film is strained by +4.6% and −1.6% in the plane and +0.1% along its normal", "values": {"valence_offset_eV": -0.89, "conduction_offset_eV": -0.42, "work_of_separation_J_per_m2": 0.65, "shortest_distance_across_A": 2.46, "interface_dipole_eV": -0.09, "alignment": "staggered (type II), with the lower conduction edge in Sb₂Se₃ and the higher valence edge in BaCu₄S₃"}, "standard_errors": {"valence_offset_eV": 0.2, "conduction_offset_eV": 0.2, "interface_dipole_eV": 0.2}, "definitions": {"valence_offset_eV": "The film's valence edge less the substrate's.", "conduction_offset_eV": "The film's conduction edge less the substrate's.", "work_of_separation_J_per_m2": "The energy to part the interface into two relaxed slabs, with the film still strained.", "shortest_distance_across_A": "The shortest distance between an atom of the substrate and one of the film.", "interface_dipole_eV": "How far joining raises the film's levels against the substrate's, from where a common vacuum level puts them.", "standard_errors": "Rough allowances for tied endings, a field in a slab, charge in r²SCAN's bands or a semimetal's gap on the k-mesh. They aren't statistical, and leave out the method's own error."}, "search": ["the learned potential PET-MAD, with D3's dispersion, relaxed 32 placings, and has a work of separation of 0.70 J/m² for this one", "BaCu₄S₃ ends, before relaxing and in one cell of its face, in S₂, Cu₃S at 0.7 Å, Cu at 1.1 Å, Ba₂ at 1.7 Å", "Sb₂Se₃ ends, before relaxing and in one cell of its face, in Se, Se at 1.4 Å, Sb at 1.8 Å, SbSe at 2.2 Å"], "other_endings": [], "bonding": "shortest distance across 2.46 Å (Se–Cu, the film's atom first); contacts within 1.17 times their covalent radii and 0.7 Å of both atoms' shortest: Se–Cu 4.4 per nm² at 2.46–2.61 Å, Sb–S 1.5 per nm² at 2.71 Å, Se–Ba 4.4 per nm² at 3.45–3.52 Å", "structure": {"cell_A": [[3.927, 0.0, 0.0], [0.0, 17.473, 0.0], [0.0, 0.0, 64.0]], "symbols": "S S Cu Cu Cu S Cu Ba Ba Cu S Cu Cu Cu S S S S Cu Cu Cu S Cu Ba Ba Cu S Cu Cu Cu S S S S Cu Cu Cu S Cu Ba Ba Cu S Cu Cu Cu S S S S Cu Cu Cu S Cu Ba Ba Cu S Cu Cu Cu S S S S Cu Cu Cu S Cu Ba Ba Cu S Cu Cu Cu S S S S Cu Cu Cu S Cu Ba Ba Cu S Cu Cu Cu S S Se Se Sb Se Sb Sb Se Sb Se Se Se Se Sb Se Sb Sb Se Sb Se Se Se Se Sb Se Sb Sb Se Sb Se Se Se Se Sb Se Sb Sb Se Sb Se Se Se Se Sb Se Sb Sb Se Sb Se Se Se Se Sb Se Sb Sb Se Sb Se Se", "substrate_atoms": 96, "positions_from_the_learned_potential_A": [[1.96, 13.08, 7.21], [3.93, 16.68, 7.15], [1.96, 15.53, 7.23], [0.03, 6.08, 7.81], [2.01, 4.53, 8.35], [0.04, 3.87, 7.62], [3.92, 14.07, 7.33], [1.97, 1.14, 8.68], [1.99, 10.48, 8.99], [0.0, 15.84, 9.29], [0.03, 7.96, 8.87], [1.99, 6.91, 9.48], [0.06, 4.93, 9.94], [1.96, 13.91, 9.34], [0.02, 12.42, 10.4], [1.97, 15.87, 10.44], [0.01, 1.51, 11.1], [2.01, 5.19, 11.19], [3.89, 3.59, 11.9], [1.98, 12.67, 11.65], [0.01, 10.68, 11.89], [1.97, 9.51, 12.03], [1.96, 1.69, 12.23], [0.0, 7.23, 12.79], [3.93, 16.04, 12.84], [1.96, 4.11, 13.4], [1.96, 13.68, 13.64], [3.93, 12.59, 13.77], [1.96, 10.88, 13.85], [0.0, 2.18, 13.88], [1.96, 0.77, 14.4], [0.0, 4.36, 14.47], [1.96, 7.27, 15.28], [0.0, 10.86, 15.35], [1.96, 9.45, 15.88], [0.0, 0.75, 15.9], [1.96, 16.51, 15.99], [0.0, 15.41, 16.11], [0.0, 7.51, 16.35], [1.96, 13.06, 16.91], [1.96, 4.4, 16.96], [3.93, 9.94, 17.52], [0.0, 2.04, 17.75], [1.96, 0.95, 17.88], [3.93, 16.71, 17.97], [1.96, 8.01, 17.99], [0.0, 6.6, 18.52], [1.96, 10.18, 18.59], [0.0, 13.1, 19.39], [1.96, 16.68, 19.47], [3.93, 15.27, 19.99], [1.96, 6.57, 20.02], [0.0, 4.86, 20.1], [1.96, 3.77, 20.23], [1.96, 13.34, 20.47], [0.0, 1.41, 21.02], [3.93, 10.22, 21.08], [1.96, 15.77, 21.64], [1.96, 7.87, 21.87], [3.93, 6.77, 22.0], [1.96, 5.06, 22.08], [0.0, 13.84, 22.11], [1.96, 12.42, 22.63], [0.0, 16.01, 22.71], [1.96, 1.45, 23.51], [0.0, 5.04, 23.59], [1.96, 3.63, 24.11], [0.0, 12.4, 24.14], [1.96, 10.69, 24.22], [0.0, 9.6, 24.35], [0.0, 1.7, 24.58], [1.96, 7.24, 25.14], [1.96, 16.05, 25.2], [0.04, 4.18, 25.74], [0.04, 13.73, 25.95], [2.01, 12.61, 26.1], [0.21, 10.62, 26.34], [1.69, 2.19, 26.33], [0.06, 0.63, 26.68], [2.02, 4.32, 26.82], [0.01, 7.34, 27.5], [2.13, 10.88, 27.63], [3.92, 9.29, 28.59], [2.5, 0.99, 28.3], [0.23, 16.52, 28.42], [2.15, 15.45, 28.7], [1.96, 7.48, 28.61], [0.13, 13.0, 29.08], [0.08, 4.54, 29.35], [1.96, 10.11, 29.86], [2.07, 2.12, 30.14], [0.13, 1.09, 30.34], [2.08, 16.93, 30.38], [0.14, 7.82, 30.82], [2.08, 6.61, 30.69], [0.01, 10.08, 30.86], [0.11, 2.54, 56.85], [2.07, 16.84, 55.65], [2.08, 1.99, 55.18], [2.07, 13.12, 55.05], [0.11, 11.39, 54.66], [0.11, 16.03, 53.83], [2.07, 8.75, 53.76], [0.1, 6.6, 53.15], [0.11, 0.92, 52.77], [2.07, 4.73, 52.46], [0.11, 11.61, 52.06], [2.07, 15.37, 51.63], [2.07, 9.68, 51.36], [0.11, 7.53, 50.74], [2.07, 0.32, 50.72], [2.07, 5.04, 49.8], [0.11, 3.23, 49.65], [0.11, 14.46, 49.24], [0.11, 17.11, 48.84], [0.11, 11.08, 48.72], [2.07, 14.24, 47.45], [2.07, 8.21, 47.31], [2.07, 10.86, 46.93], [2.07, 4.6, 46.51], [0.11, 2.8, 46.36], [0.11, 7.5, 45.45], [2.07, 0.31, 45.43], [0.11, 15.61, 44.81], [0.11, 9.93, 44.52], [2.07, 13.72, 44.08], [0.11, 3.11, 43.73], [2.07, 6.91, 43.29], [2.07, 1.22, 43.0], [0.11, 16.53, 42.38], [2.07, 9.32, 42.36], [2.07, 14.04, 41.44], [0.11, 12.23, 41.29], [0.11, 5.99, 40.88], [0.11, 8.64, 40.48], [0.11, 2.6, 40.36], [2.07, 5.77, 39.09], [2.07, 17.21, 38.95], [2.07, 2.39, 38.57], [2.07, 13.6, 38.15], [0.11, 11.8, 38.0], [0.11, 16.51, 37.09], [2.08, 9.22, 36.94], [0.11, 7.01, 36.47], [0.12, 1.34, 35.8], [2.08, 5.07, 35.92], [0.12, 11.92, 35.26], [2.08, 15.75, 35.06], [2.08, 10.0, 34.47], [0.11, 7.9, 33.97], [2.11, 0.58, 33.84], [2.07, 5.46, 33.27], [0.11, 3.72, 32.77], [0.11, 14.2, 33.26], [0.11, 16.75, 32.03], [2.07, 12.97, 31.93]], "relaxed_positions_A": [[1.96, 13.08, 7.21], [3.93, 16.68, 7.15], [1.96, 15.53, 7.23], [0.03, 6.08, 7.81], [2.01, 4.53, 8.35], [0.04, 3.87, 7.62], [3.92, 14.07, 7.33], [1.97, 1.14, 8.68], [1.99, 10.48, 8.99], [0.0, 15.84, 9.29], [0.03, 7.96, 8.87], [1.99, 6.91, 9.48], [0.06, 4.93, 9.94], [1.96, 13.91, 9.34], [0.02, 12.42, 10.4], [1.97, 15.87, 10.44], [0.01, 1.51, 11.1], [2.01, 5.19, 11.19], [3.89, 3.59, 11.9], [1.98, 12.67, 11.65], [0.01, 10.68, 11.89], [1.97, 9.51, 12.03], [1.96, 1.69, 12.23], [0.0, 7.23, 12.79], [3.93, 16.04, 12.84], [1.96, 4.11, 13.4], [1.96, 13.68, 13.64], [3.93, 12.59, 13.77], [1.96, 10.88, 13.85], [0.0, 2.18, 13.88], [1.96, 0.77, 14.4], [0.0, 4.36, 14.47], [1.96, 7.27, 15.28], [0.0, 10.86, 15.35], [1.96, 9.45, 15.88], [0.0, 0.75, 15.9], [1.96, 16.51, 15.99], [0.0, 15.41, 16.11], [0.0, 7.51, 16.35], [1.96, 13.06, 16.91], [1.96, 4.4, 16.96], [3.93, 9.94, 17.52], [0.0, 2.04, 17.75], [1.96, 0.95, 17.88], [3.93, 16.71, 17.97], [1.96, 8.01, 17.99], [0.0, 6.6, 18.52], [1.96, 10.18, 18.59], [0.0, 13.1, 19.39], [1.96, 16.68, 19.47], [3.93, 15.27, 19.99], [1.96, 6.57, 20.02], [0.0, 4.86, 20.1], [1.96, 3.77, 20.23], [1.96, 13.34, 20.47], [0.0, 1.41, 21.02], [3.93, 10.22, 21.08], [1.96, 15.77, 21.64], [1.96, 7.87, 21.87], [3.93, 6.77, 22.0], [1.96, 5.06, 22.08], [0.0, 13.84, 22.11], [1.96, 12.42, 22.63], [0.0, 16.01, 22.71], [1.96, 1.45, 23.51], [0.0, 5.04, 23.59], [1.96, 3.63, 24.11], [0.0, 12.4, 24.14], [1.96, 10.69, 24.22], [0.0, 9.6, 24.35], [0.0, 1.7, 24.58], [1.96, 7.24, 25.14], [1.96, 16.05, 25.2], [0.04, 4.14, 25.74], [0.04, 13.75, 25.96], [2.0, 12.61, 26.06], [0.2, 10.68, 26.33], [1.78, 2.19, 26.27], [0.07, 0.69, 26.71], [2.02, 4.35, 26.81], [-0.0, 7.32, 27.53], [2.12, 10.9, 27.63], [3.9, 9.3, 28.57], [2.51, 1.06, 28.31], [0.16, 16.52, 28.4], [2.1, 15.44, 28.68], [1.95, 7.53, 28.63], [0.11, 12.98, 29.08], [0.09, 4.52, 29.3], [1.95, 10.09, 29.89], [2.06, 2.1, 30.2], [0.11, 1.08, 30.34], [2.07, 16.94, 30.34], [0.18, 7.81, 30.8], [2.1, 6.58, 30.71], [-0.0, 10.07, 30.88], [0.12, 2.54, 56.84], [2.08, 16.83, 55.64], [2.08, 1.99, 55.17], [2.08, 13.12, 55.04], [0.11, 11.38, 54.65], [0.12, 16.03, 53.82], [2.08, 8.75, 53.75], [0.11, 6.6, 53.14], [0.12, 0.92, 52.77], [2.08, 4.73, 52.46], [0.12, 11.61, 52.05], [2.08, 15.37, 51.62], [2.07, 9.68, 51.35], [0.11, 7.53, 50.73], [2.08, 0.32, 50.71], [2.08, 5.03, 49.8], [0.11, 3.23, 49.64], [0.11, 14.46, 49.23], [0.11, 17.11, 48.84], [0.11, 11.07, 48.71], [2.08, 14.24, 47.44], [2.08, 8.21, 47.31], [2.08, 10.86, 46.93], [2.08, 4.6, 46.51], [0.12, 2.79, 46.36], [0.11, 7.5, 45.44], [2.08, 0.31, 45.42], [0.12, 15.61, 44.8], [0.11, 9.92, 44.51], [2.08, 13.72, 44.07], [0.12, 3.11, 43.72], [2.08, 6.9, 43.29], [2.08, 1.22, 42.99], [0.11, 16.53, 42.37], [2.08, 9.32, 42.35], [2.08, 14.04, 41.43], [0.11, 12.23, 41.28], [0.11, 5.99, 40.87], [0.11, 8.64, 40.47], [0.11, 2.6, 40.35], [2.08, 5.77, 39.08], [2.08, 17.21, 38.94], [2.08, 2.39, 38.56], [2.08, 13.6, 38.14], [0.12, 11.79, 37.99], [0.11, 16.5, 37.08], [2.08, 9.24, 36.95], [0.12, 6.98, 36.47], [0.12, 1.35, 35.84], [2.08, 5.08, 35.91], [0.12, 11.94, 35.3], [2.07, 15.74, 35.07], [2.08, 10.0, 34.48], [0.12, 7.92, 33.97], [2.07, 0.57, 33.84], [2.07, 5.49, 33.19], [0.11, 3.74, 32.73], [0.11, 14.16, 33.25], [0.12, 16.76, 32.03], [2.07, 12.89, 31.92]], "largest_force_eV_per_A": 0.035}, "notes_on_the_results": {"warnings": ["The slab of BaCu₄S₃ carries a field, by which its levels are put 0.38 eV higher at the interface than in its middle. The values are less sure for that.", "In r²SCAN's narrower gaps the two crystals' bands overlap, so charge that passes between them may make the offsets too small.", "The joined cell has rearranged, moving an atom of Se in Sb₂Se₃ by 2.2 Å, and another search could end elsewhere.", "Alone, the slab of BaCu₄S₃ has rearranged, moving an atom of Cu by 1.9 Å. Its bare levels are that slab's, and the work is measured against it.", "The calculated cell of BaCu₄S₃ differs in shape from its measured one by over 5%, so the fit and the strains may not be the real crystal's."]}, "run_times": ["structure search with the learned potential PET-MAD and D3 (156 atoms): 397 s on 16 vCPUs (AMD EPYC).", "r²SCAN+rVV10 potentials and edges of a bulk crystal in our DFT code, 2 runs (16 to 20 atoms): 7 to 27 s each on 16 vCPUs (AMD EPYC).", "HSE06 band edges of a bulk crystal in our DFT code, 2 runs (16 to 20 atoms): 11 to 43 s each on 16 vCPUs (AMD EPYC).", "r²SCAN+rVV10 relaxation of a slab in our DFT code, 3 runs (60 to 156 atoms): 79 to 1,048 s each on 16 vCPUs (AMD EPYC).", "r²SCAN+rVV10 single point of a slab in our DFT code, 3 runs (60 to 156 atoms): 46 to 811 s each on 16 vCPUs (AMD EPYC, Intel Xeon)."]}